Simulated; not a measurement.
{"formula": "VAl2", "space_group": "I4_1/amd", "property": "Bader charges", "method": {"name": "r²SCAN, with Bader's analysis of the density", "program": "our DFT code", "known_error": "In our tests on over 100 crystals, our DFT code's and VASP's mean charges of an element differed by 0.01 e in the median, and by about 0.3 e at most, in perchlorates, where our DFT code's match a calculation with all the electrons."}, "notes": ["Sites are numbered by element in the order of the structure's list, and are given only where an element's atoms differ by 0.05 e or more.", "A Bader charge is not an oxidation state: in a salt it's usually smaller, and in an alloy it also counts how the atoms share the space.", "Our own script averages the atoms' charges, and gives any maximum of the density on a bond between two like atoms of a non-metal or metalloid to those atoms.", "Electrons between the atoms, as in an electride, count as an atom's unless the density has a maximum there."], "values": {"mean_charges_e": {"V": 0.0, "Al": 0.0}, "charges_of_unlike_sites_e": {"Al1": -0.07, "Al2": 0.07}, "mean_basin_volumes_Å3": {"V": 14.7, "Al": 14.2}}, "structure": {"origin_choice": 2, "cell": {"a": 3.819, "c": 23.65}, "sites": [["V", "8e", 0, 0.25, 0.2983], ["Al", "8e", 0, 0.25, 0.1243], ["Al", "8e", 0, 0.25, 0.7875]], "relaxed_in": "r²SCAN", "starting_structure": "a calculated one from the Alexandria database"}, "ground_state": {"method": "r²SCAN", "program": "our DFT code", "energy_above_hull_meV_per_atom": 92, "magnetic_order": "none"}, "run_times": {"this_property": ["Our DFT code, r²SCAN single point with Bader charges (12 atoms, 800 k-points): 34 s on 4 vCPUs (AMD EPYC)."]}}